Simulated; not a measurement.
{"formula": "MgZn2SeO6", "space_group": "C2/c", "property": "large polarons", "method": {"name": "r²SCAN, by Fröhlich's model and Feynman's solution of it, from the band masses, the Born charges and the vibrations at Γ", "program": "dft", "known_error": "In our tests on six simple semiconductors and halides, the electrons' coupling lay within 20% of the value that follows from measurements in five (listed by Devreese, arXiv:cond-mat/0004497) and was half of it in CuCl (whose measured phonon we took from memory), and holes, edges of d or f bands and compounds of Pb, Bi or Po weren't tested."}, "notes": ["Spin–orbit coupling is left out. Where an edge is made of the levels of Se, other than s levels, it can change that carrier's mass severalfold, and the other values change with the mass.", "Masses are in electron masses, at the polar phonons' energy from each band edge, and α is the Fröhlich coupling. The model leaves out short-range forces, which can trap a carrier whatever its α.", "Here k is in the reciprocal vectors of the cell that is given.", "The remaining notes are on the crystal's structure and ground state.", "The gap of an oxide of Zn, Cd, In or tetravalent Sn in r²SCAN is often half the real one."], "structure": {"cell": {"a": 9.366, "b": 8.776, "c": 5.181, "beta": 96.34}, "sites": [["Mg", "4e", 0, 0.0852, 0.25], ["Zn", "8f", 0.1819, 0.4014, 0.2884], ["Se", "4e", 0, 0.74, 0.25], ["O", "8f", 0.1013, 0.2454, 0.059], ["O", "8f", 0.1094, 0.1019, 0.6278], ["O", "8f", 0.1204, 0.3985, 0.6408]], "relaxed_in": "r²SCAN", "starting_structure": "a calculated one from the Alexandria database"}, "values": {"electron_frohlich_coupling": 1.49, "electron_polaron_binding_meV": 95, "electron_polaron_mass_m_e": 0.43, "hole_frohlich_coupling": null, "hole_polaron_binding_meV": null, "hole_polaron_mass_m_e": null, "mean_longitudinal_polar_phonon_meV": 63}, "ground_state": {"method": "r²SCAN", "program": "dft", "energy_above_hull_meV_per_atom": 79, "magnetic_order": "none"}, "notes_on_the_results": {"notes": ["ε∞ is 3.90 and ε₀ is 11.6, and 1/ε∞ − 1/ε₀, as a mean over directions, is 0.169. The longitudinal polar modes that screen most lie between 24 and 94 meV. One mean stands for them only roughly.", "Electrons, at Γ: the conductivity mass is 0.33, and α uses ⟨√m⟩² = 0.33. Summed over the polar modes, α is 1.49, and with a mean phonon of 63 meV the length √(ħ/2mω) is 13.6 Å. The polaron is bound by 94.9 meV, and its mass is 0.43.", "Holes, at a point near k = (0, 0.33, 0.2): the conductivity mass is 2.4, and α uses ⟨√m⟩² = 4.1. Summed over the polar modes, α is 5.01, and with a mean phonon of 65 meV the length √(ħ/2mω) is 3.8 Å. The polaron is bound by 351 meV, and its mass is 35. With the band's anisotropy, the coupling is taken to add to the polaron's mass as α = 7.02 would in a round band. By direction and band, the masses run from about 1.2 to 24 or more, so one mass stands for them only roughly. The polaron's mass is unsure, since at so strong a coupling it rises steeply with any error in α, and the carrier may trap itself. None of these numbers for the holes counts as a value, since in r²SCAN another valley at the zone-boundary point k = (1, 0, 0), or a flat stretch of the band, lies within 0.05 eV of their edge, and the model leaves that out."]}, "run_times": {"this_property": ["r²SCAN DFPT Γ-point phonons, permittivity and Born charges with their ground state (20 atoms, 75 k-points, further k-points of its own for the field's response): 2.6 min on 16 vCPUs (Intel Xeon).", "r²SCAN single point with band energies, 2 runs (20 atoms, 48 k-points): 13 s (bands at 105 k-points) and 19 s (bands at 392 k-points) on 16 vCPUs (Intel Xeon).", "r²SCAN single point with band energies, 3 runs (20 atoms, 48 k-points): from 19 s (bands at 10 k-points) to 27 s (bands at 22 k-points) on 4 vCPUs (Intel Xeon), summing to 65 s.", "Together these used 55 vCPU-minutes."]}}